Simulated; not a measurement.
{"material": "amorphous Sb₂₁Ga₂₀Se₄₉Te₁₀", "family": "infrared chalcogenide glasses", "design": {"base": "Se", "second": "Te", "second_percent": 10, "third": "Ga", "third_percent": 20, "fourth": "Sb", "fourth_percent": 21}, "nominal_atomic_percent": {"Ga": 20.0, "Sb": 21.0, "Se": 49.0, "Te": 10.0}, "method": "A learned potential (a NEP) cooled 6 melts of about 100 atoms (starting temperature 1200 K) at 0.7 K/ps, under 0.3 GPa, and another, PET-MAD, annealed them. r²SCAN+rVV10 then relaxed each glass's atoms and volume at 0 K. The melts were cooled under a load, which was chosen to bring six trial glasses near their measured densities. So fast a quench leaves more disorder than a real glass has, and the composition may really crystallise or unmix. VASP then calculated the cells in r²SCAN+rVV10 at one k-point, without spin. A cell counts as relaxed if no force is over 0.15 eV/Å. A learned potential proposes how the ions follow a strain or a field, and directions in which it slides are pinned. That can leave one cell's modulus a fifth too high. The moduli are Voigt's averages, an upper bound. Neighbours are counted within 0.4 Å of the sum of their covalent radii but not across four-membered rings, and their means are over the atoms. The mean bond length averages each kind of bond's median. The formation energy is from the elements' crystals and molecules, whose runs had their own cutoff and k-meshes, with no correction. The electrons' responses are plain r²SCAN's. The spectrum is of independent electrons on a finer mesh, with the empty bands raised by HSE06's shift. Tauc's line is fitted where α is 100,000 to 400,000 per cm. The index is at 1550 nm, from that spectrum alone. The index leaves out the defects' absorption, below the Tauc gap or under 0.25 eV in r²SCAN. A nearly gapless cell's index can be a fifth from the others'.", "check_against_measurements": {"summary": "Against measurements on chalcogenide films and glasses, this method's mean error, and its root-mean-square error in a change, were: density 3% low and 4% (32 cases, and 1 with no value); Young's modulus 14% low and 20% (32 cases); index 7% high and 11% (18 cases); dielectric constant κ 4% high and 24% (8 cases, and 2 with no value); Tauc gap 22% low and 29% (27 cases). Over amorphous materials of all sorts, they were 1% high and 2% for 50 bond lengths, and 1% high and 13% for 53 coordination numbers. Between like materials the Tauc gap did no better than predicting no change. There were too few cases to judge dielectric constant κ. No formation energy or thermal conductivity was compared.", "properties": {"density": {"bar": "met", "least_change_taken_as_resolved": "10%"}, "Young's modulus": {"bar": "missed, with an error in a change of 20%, against a bar of 13% and 44% for predicting no change", "least_change_taken_as_resolved": "22%"}, "refractive index": {"bar": "missed, with an error in a change of 11%, against a bar of 3.5% and 22% for predicting no change", "least_change_taken_as_resolved": "13%"}, "mean bond length": {"bar": "missed, with an error in a change of 2.7% among films, against a bar of 2% and 22% for predicting no change", "least_change_taken_as_resolved": "4%"}, "mean coordination number": {"bar": "missed, with an error in a change of 13% (15% among films), against a bar of 10% and 69% for predicting no change", "least_change_taken_as_resolved": "17%"}}, "failed": {"Tauc gap, between like materials": "an error in a change of 29%, against a bar of 9% and 24% for predicting no change"}}, "remarks": ["Tauc's line is fitted to the cells' mean r²SCAN spectrum of independent electrons, raised by that much, where α is 100,000 to 400,000 cm⁻¹."], "density_g_per_cm3": {"mean": 5.069, "standard_error": 0.027, "cells": 6}, "youngs_modulus_gpa": {"mean": 24.693, "standard_error": 0.911, "cells": 6}, "refractive_index": {"mean": 3.097, "standard_error": 0.035, "cells": 4}, "static_dielectric_constant": {"mean": 18.959, "standard_error": 0.991, "cells": 4}, "tauc_gap_ev": {"mean": 1.444, "standard_error": 0.071, "cells": 4}, "mean_coordination": {"mean": 2.88, "standard_error": 0.01, "cells": 6}, "mean_bond_length_angstrom": {"mean": 2.573, "standard_error": 0.003, "cells": 6}, "formation_energy_ev_per_atom": {"mean": -0.359, "standard_error": 0.003, "cells": 6}, "reuss_lower_bound_on_youngs_modulus_gpa": 22.924, "neighbours": {"Ga": {"Sb": {"number": 0.033, "median_distance_angstrom": 2.682}, "Se": {"number": 3.575, "median_distance_angstrom": 2.429}, "Te": {"number": 0.383, "median_distance_angstrom": 2.635}}, "Sb": {"Ga": {"number": 0.032, "median_distance_angstrom": 2.682}, "Sb": {"number": 0.238, "median_distance_angstrom": 2.984}, "Se": {"number": 2.175, "median_distance_angstrom": 2.661}, "Te": {"number": 0.722, "median_distance_angstrom": 2.88}}, "Se": {"Ga": {"number": 1.459, "median_distance_angstrom": 2.429}, "Sb": {"number": 0.932, "median_distance_angstrom": 2.661}}, "Te": {"Ga": {"number": 0.767, "median_distance_angstrom": 2.635}, "Sb": {"number": 1.517, "median_distance_angstrom": 2.88}, "Se": {"number": 0.05, "median_distance_angstrom": 2.639}, "Te": {"number": 0.033, "median_distance_angstrom": 2.804}}}, "spectrum": {"note": "Near and below the gap it includes the defect states that so fast a quench leaves.", "photon_energy_ev": [0.4, 0.9, 1.4, 1.9, 2.4, 2.9, 3.4, 3.9, 4.4], "epsilon_2": [0.0, 0.546, 1.304, 2.691, 6.409, 9.875, 11.182, 11.387, 10.845]}, "notes_on_the_results": {"remarks": ["HSE06's highest filled and lowest empty levels at Γ, which may be a defect's, lie 1.70, 0.81, 1.03, 1.11 eV apart in the cells. It puts the six levels on each side of the gap 0.40 eV further apart, on average, than r²SCAN does.", "The cells' own indices are 3.005, 3.086, 3.171, 3.124, and those cells' mean density is 5.090 g/cm³."]}, "run_times": ["melt and quench on a learned NEP in LAMMPS, and an anneal on PET-MAD-S 1.6, 6 runs (98 to 102 atoms): 700 to 796 s each on 4 vCPUs (Intel Xeon).", "r²SCAN+rVV10 relaxation in VASP, 6 runs (98 to 102 atoms): 403 to 1,443 s each on 16 vCPUs (AMD EPYC, Intel Xeon).", "r²SCAN response to a field in VASP, 4 runs (98 to 102 atoms): 1,832 to 2,948 s each on 16 vCPUs (AMD EPYC).", "r²SCAN+rVV10 force constants in VASP, 4 runs (98 to 102 atoms): 377 to 1,200 s each on 16 vCPUs (AMD EPYC, Intel Xeon).", "r²SCAN+rVV10 elastic constants in VASP, 6 runs (98 to 102 atoms): 664 to 840 s each on 16 vCPUs (AMD EPYC, Intel Xeon).", "HSE06 levels in VASP, 4 runs (98 to 102 atoms): 135 to 292 s each on 16 vCPUs (AMD EPYC, Intel Xeon).", "r²SCAN optical spectrum in VASP, 4 runs (98 to 102 atoms): 388 to 676 s each on 16 vCPUs (AMD EPYC, Intel Xeon)."]}